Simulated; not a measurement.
{"formula": "GaMo4Te4Se4", "space_group": "F-43m", "property": "Raman spectrum", "method": {"name": "harmonic modes at Γ, from force constants by displacements in r²SCAN", "program": "The DFT code, with our own scripts for the modes and their symmetries", "known_error": "In our tests on 11 magnets with a gap, ten of them with a U, half of 62 measured Raman lines were met within 1.2%, and nine in ten within 3.8%."}, "notes": ["Only a few kinds of bond are examined in naming a mode's motion, so it may also stretch others.", "The magnetic order has less symmetry than the atoms, and the modes are averaged over its domains, so any splitting that it causes is left out.", "Scattering by magnons is left out.", "The values leave out spin–orbit coupling.", "The remaining notes are on the crystal's structure and ground state.", "r²SCAN can choose the wrong magnetic order, or give one to a crystal that really has none."], "caution": "Some of these results are doubtful; see the notes after them.", "values": {"lines_allowed_by_symmetry": 12, "strongest_line_cm-1": null, "strongest_line_percent_of_area": null, "strongest_line_efficiency_1e-9_per_cm_per_sr": null, "total_efficiency_1e-9_per_cm_per_sr": null, "lines": [{"frequency_cm-1": 93, "symmetry": "T2", "kinetic_energy_and_motion": "Te 48%, Ga 28%"}, {"frequency_cm-1": 121, "symmetry": "T2", "kinetic_energy_and_motion": "Mo 37%, Se 37%, Te 26%"}, {"frequency_cm-1": 122, "symmetry": "E", "kinetic_energy_and_motion": "Te 67%, Se 26%"}, {"frequency_cm-1": 135, "symmetry": "E", "kinetic_energy_and_motion": "Se 47%, Te 33%, Mo 20%"}, {"frequency_cm-1": 155, "symmetry": "T2", "kinetic_energy_and_motion": "Te 50%, Se 30%, Mo 18%"}, {"frequency_cm-1": 194, "symmetry": "A1", "kinetic_energy_and_motion": "Te 100%"}, {"frequency_cm-1": 218, "symmetry": "T2", "kinetic_energy_and_motion": "Mo 52%, Se 43%; stretches Mo–Se"}, {"frequency_cm-1": 220, "symmetry": "A1", "kinetic_energy_and_motion": "Mo 51%, Se 49%"}, {"frequency_cm-1": 240, "symmetry": "T2", "kinetic_energy_and_motion": "Ga 62%, Te 33%; stretches Ga–Te"}, {"frequency_cm-1": 262, "symmetry": "E", "kinetic_energy_and_motion": "Mo 72%, Se 27%; stretches Mo–Se"}, {"frequency_cm-1": 288, "symmetry": "A1", "kinetic_energy_and_motion": "Se 50%, Mo 49%; stretches Mo–Se"}, {"frequency_cm-1": 322, "symmetry": "T2", "kinetic_energy_and_motion": "Se 51%, Mo 48%; stretches Mo–Se"}], "optical_modes_by_where_symmetry_allows_them": {"Raman": "3A1 + 3E", "Raman and infrared": "6T2", "neither Raman nor infrared": "3T1"}}, "structure": {"cell": {"a": 10.74}, "sites": [["Ga", "4a", 0, 0, 0], ["Mo", "16e", 0.405, 0.405, 0.405], ["Te", "16e", 0.1372, 0.1372, 0.1372], ["Se", "16e", 0.6304, 0.6304, 0.6304]], "relaxed_in": "r²SCAN", "starting_structure": "a calculated one from the Materials Project"}, "ground_state": {"method": "r²SCAN", "program": "dft", "energy_above_hull_meV_per_atom": 0, "magnetic_order": "ferromagnetic", "kind_of_order_is_decided_in_this_method": false}, "notes_on_the_results": {"notes": ["The lines' areas aren't calculated. The DFT code gives a magnet's only in a GGA, and in PBEsol without a U this one has no gap, or almost none.", "Its harmonic spectrum, by frozen waves, has a mode of 126i cm⁻¹ at X, so the crystal may distort at 0 K, and all of this is for the undistorted structure.", "The remaining notes are on the crystal's structure and ground state.", "The magnetic order is undecided, since the lowest states are too close to rank with confidence.", "A distortion to a lower symmetry strains the crystal by up to 0.9% and shifts atoms by up to 0.05 Å, which is averaged out in the structure that is given.", "In r²SCAN, a gap as narrow as this crystal's is often half the real one, or less."]}, "run_times": {"this_property": ["r²SCAN finite-difference Γ-point phonons with their ground state (13 atoms, 5×5×5 k-mesh, spin-polarised): 11 min on 16 vCPUs (AMD EPYC).", "PBEsol single point (13 atoms, 3×3×3 k-mesh, spin-polarised): 16 s on 4 vCPUs (AMD EPYC).", "Together these used 2.9 vCPU-hours."]}}